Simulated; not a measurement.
{"formula": "Cd2P2O7", "space_group": "P-1", "property": "relaxed structure and formation energy", "method": {"name": "r²SCAN", "program": "dft", "known_error": "On oxides and halides in our tests, it missed measured formation enthalpies by 0.07 eV per atom and volumes by 1% on average. Its competing phases and elements may have used any of our builds. Put on one zero, their energies agreed within 0.13 meV per atom in nine of ten, but about one magnetic run in fifty ended in another state."}, "notes": ["A learned potential took the relaxation's first steps, and DFT finished it. No distortion of lower symmetry was looked for, except any that an order of spins or orbitals brings, so the crystal may be unstable against one.", "The hull is built from a list of measured and predicted phases of these elements, in the same method. Most of those were relaxed by a learned potential and then loosely by DFT, which in a few left the potential's cell as it was.", "A label such as Cd1 counts that element's sites, in the structure's order.", "The formation energy is relative to hcp Cd, black P (measured enthalpies usually start from red P or else from white P, which lies higher) and O₂ molecules.", "The gap in r²SCAN is typically 20 to 30% too narrow, by our tests."], "structure": {"cell": {"a": 6.623, "b": 6.655, "c": 6.799, "alpha": 84.23, "beta": 64.85, "gamma": 82.2}, "sites": [["Cd", "2i", 0.1182, 0.1616, 0.2511], ["Cd", "2i", 0.2746, 0.3606, 0.6613], ["P", "2i", 0.2369, 0.6598, 0.2451], ["P", "2i", 0.3616, 0.8649, 0.8096], ["O", "2i", 0.0712, 0.8355, 0.3643], ["O", "2i", 0.1008, 0.5059, 0.2157], ["O", "2i", 0.2108, 0.7432, 0.7653], ["O", "2i", 0.2578, 0.0797, 0.8855], ["O", "2i", 0.3925, 0.568, 0.3492], ["O", "2i", 0.4006, 0.1377, 0.3676], ["O", "2i", 0.4035, 0.7476, 0.0137]], "relaxed_in": "r²SCAN", "before_relaxation": {"source": "a calculated one from the Materials Project", "space_group": "P-1", "cell": {"a": 6.634, "b": 6.648, "c": 6.789, "alpha": 84.47, "beta": 64.78, "gamma": 82.37}, "sites": [["Cd", "2i", 0.1183, 0.1612, 0.2511], ["Cd", "2i", 0.2731, 0.3631, 0.6642], ["P", "2i", 0.238, 0.6595, 0.2437], ["P", "2i", 0.3621, 0.8644, 0.809], ["O", "2i", 0.0719, 0.8341, 0.3641], ["O", "2i", 0.1034, 0.5054, 0.2125], ["O", "2i", 0.2114, 0.7422, 0.7656], ["O", "2i", 0.258, 0.0788, 0.8852], ["O", "2i", 0.3926, 0.5683, 0.3476], ["O", "2i", 0.4009, 0.1382, 0.3683], ["O", "2i", 0.4031, 0.7484, 0.013]]}}, "values": {"formation_energy_eV_per_atom": -2.128, "energy_above_hull_meV_per_atom": 0, "cohesive_energy_eV_per_atom": 4.75, "band_gap_eV": 3.56, "gap_is_direct": false, "least_direct_gap_eV": 3.91, "density_g_per_cm3": 4.93, "volume_Å3_per_atom": 12.2, "magnetic_order": "none", "dimensions_of_bonding": 3, "is_polar": false, "nearest_neighbours_Å": {"P–O": 1.51, "Cd–O": 2.23}, "neighbours": {"Cd1": "6 O at 2.23 to 2.37 Å [CdO₆ octahedron, angles 75 to 111°]", "Cd2": "7 O at 2.27 to 2.86 Å", "P1 and P2": "4 O at 1.51 to 1.63 Å", "O1": "1 P at 1.52 Å and 3 Cd (1 at 2.25, 1 at 2.37 and 1 at 2.86 Å)", "O2, O4, O5 and O6": "1 P at 1.52 to 1.54 Å and 2 Cd at 2.27 to 2.39 Å", "O3": "1 P at 1.51 Å and 2 Cd at 2.23 and 2.64 Å", "O7": "2 P at 1.60 and 1.63 Å (132° apart)"}, "shortest_distances_of_other_pairs_Å": {"Cd–P": 3.19, "Cd–Cd": 3.5}, "lowest_mixture_of_other_formulas": [{"formula": "Cd3(PO4)2", "space_group": "P2_1/c", "share_of_atoms": 0.591, "formation_energy_eV_per_atom": -2.045, "structure_is_from": "the Materials Project"}, {"formula": "CdP2O6", "space_group": "Pbca", "share_of_atoms": 0.409, "formation_energy_eV_per_atom": -2.176, "structure_is_from": "the Materials Project"}], "energy_above_that_mixture_meV_per_atom": -30}, "measured": ["Measured: density 4.965 g/cm³ (288 K).", "Measured: volume 12.12 Å³/atom (292 K, diffraction)."], "notes_on_the_results": {"notes": ["Through its 6 O, Cd1 shares edges with 3 Cd, and corners with 2 Cd (Cd–O–Cd 112 to 121°) and 6 P. Through its 7 O, Cd2 shares edges with 3 Cd and 1 P, and corners with 2 Cd and 5 P. Through its 4 O, P1 shares an edge with 1 Cd, and corners with 5 Cd and 1 P (P–O–P 132°). Through its 4 O, P2 shares corners with 6 Cd and 1 P (P–O–P 132°).", "Another structure of this formula, one built by analogy in space group C2/m, lies 4 meV per atom above the crystal, which counts as a tie, and its volume is about 2% larger.", "The relaxed crystal is itself among the listed phases, one from the Materials Project, and the Materials Project or the COD lists a sample in its space group.", "No moments survive from a start with parallel spins.", "The band gap is indirect, from the zone-boundary point k = (0.5, 0.5, 0) to Γ. The least direct gap lies at Γ. Here k is in the reciprocal axes of the conventional cell."]}, "run_times": {"relaxation_and_ground_state": ["The learned potential PET-MAD, first guess at the structure, which DFT may not use (22 atoms): 17 s on 4 vCPUs (Intel Xeon).", "r²SCAN single point, 2 runs (22 atoms): 9 s (48 k-points, spin-polarised) and 11 s (180 k-points) on 16 vCPUs (AMD EPYC).", "r²SCAN relaxation (22 atoms, 48 k-points, 7 steps): 4 s on one H100 GPU.", "r²SCAN single point with band energies (22 atoms, 36 k-points, bands at 155 k-points): 3 s on one H100 GPU.", "r²SCAN single point with band energies (22 atoms, 36 k-points, bands at 14 k-points): 22 s on 4 vCPUs (Intel Xeon Platinum 8259CL).", "Together these used 7.9 vCPU-minutes and 7 s of an H100."]}}